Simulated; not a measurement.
{"formula": "Cs2NaGdCl6", "space_group": "Fm-3m", "property": "Mössbauer parameters", "of": {"nucleus": "155Gd"}, "method": {"name": "r²SCAN+rVV10", "program": "dft", "known_error": "In our tests its isomer shifts missed 17 measured ones by 0.02 mm/s on average, of a range of 0.7."}, "notes": ["The parameters are for atoms at rest. Velocities are for the γ ray of 86.5 keV.", "The isomer shift is against a source in SmPd₃, from the density at the nucleus by a straight line that is fitted to the measured shifts of 17 sites. Thirteen of those sites are in closely related silicides, and none is in an oxide.", "The remaining notes are on the crystal's structure and ground state.", "The gap of a halide in r²SCAN+rVV10 is typically 25 to 35% too narrow, by our tests.", "r²SCAN+rVV10 can choose the wrong magnetic order, or give one to a crystal that really has none."], "caution": "The crystal's structure or ground state is in some doubt; see the notes after the results.", "values": {"sites": {"Gd": {"isomer_shift_mm_per_s": 0.5, "quadrupole_coupling_mm_per_s": 0}}}, "structure": {"cell": {"a": 10.692}, "sites": [["Cs", "8c", 0.25, 0.25, 0.25], ["Na", "4a", 0, 0, 0], ["Gd", "4b", 0.5, 0.5, 0.5], ["Cl", "24e", 0.2525, 0, 0]], "relaxed_in": "r²SCAN+rVV10", "starting_structure": "a calculated one from the Materials Project"}, "ground_state": {"method": "r²SCAN+rVV10", "program": "dft", "energy_above_hull_meV_per_atom": 0, "magnetic_order": "ferromagnetic", "kind_of_order_is_decided_in_this_method": false}, "notes_on_the_results": {"notes": ["No hyperfine field is given, since in our tests at Eu and Gd its contact part was 3 to 8 times the whole measured field.", "The remaining notes are on the crystal's structure and ground state.", "The magnetic order is undecided, since the lowest states are too close to rank with confidence. The spins lie 7.6 Å or more apart and hardly couple, so they would be paramagnetic at all but the lowest temperatures."]}, "run_times": {"this_property": ["r²SCAN+rVV10 single point with electric field gradients (10 atoms, 128 k-points, spin-polarised): 67 s on 4 vCPUs (Intel Xeon)."]}}